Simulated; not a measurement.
{"formula": "PmDyV2O8", "space_group": "I-4m2", "property": "refractive index and optical absorption", "method": {"name": "r²SCAN by independent particles, moved to HSE06's gap, without excitons, local fields, phonons or spin–orbit coupling", "program": "our DFT code", "known_error": "We have no test with 4f electrons held in the core, and in our tests on 54 other crystals with direct gaps over 1.2 eV, it missed the refractive index measured below the gap by 3% on average."}, "notes": ["The 4f electrons of Pm and Dy are held in the core, so every transition from or to them is missing, and the real crystal can absorb light below these onsets.", "The onsets share the error of HSE06's gap. In our tests on 35 oxides of early transition metals to which it gave over 4 eV, HSE06's gap was always wider than the measured one, mostly an edge of absorption, by 1.0 eV on average.", "The remaining notes are on the crystal's structure and ground state.", "Pm and Dy are calculated as trivalent, with their 4f electrons held in the core, so those moments and levels are left out. Their PAW files are pslibrary's, regenerated with an added f projector that was set by agreement with VASP.", "The gap in r²SCAN is usually too narrow, but the 4f levels that are left out, above all Pr's and Tb's, can really lie inside a wide gap, and make the real one narrower still."], "values": {"refractive_index_at_long_wavelengths": 2.02, "electronic_permittivity": 4.09, "refractive_index_at_589_nm": 2.07, "refractive_index_at_589_nm_by_polarisation": {"across c": 2.01, "along c": 2.19}, "birefringence_at_long_wavelengths": 0.166, "birefringence_at_589_nm": 0.181, "abbe_number": 29, "onset_of_direct_absorption_at_1_per_μm_eV": 4.81, "onset_above_band_gap_eV": 0.31, "onset_of_direct_absorption_at_10_per_μm_eV": 5.23, "direct_absorption_at_589_nm_per_μm": 0, "efficiency_of_an_ideal_solar_cell_0.5_μm_thick_by_direct_absorption_percent": 0.0}, "structure": {"cell": {"a": 7.221, "c": 6.333}, "sites": [["Pm", "2a", 0, 0, 0], ["Dy", "2c", 0, 0.5, 0.25], ["V", "2b", 0, 0, 0.5], ["V", "2d", 0, 0.5, 0.75], ["O", "8i", 0.1847, 0, 0.669], ["O", "8i", 0.3207, 0, 0.0747]], "relaxed_in": "r²SCAN", "starting_structure": "a calculated one from the Alexandria database"}, "ground_state": {"method": "r²SCAN", "program": "our DFT code", "energy_above_hull_meV_per_atom": 5, "magnetic_order_without_4f_moments": "none"}, "notes_on_the_results": {"notes": ["Every transition is moved up by 1.15 eV, which makes the least direct gap 4.50 eV, as in HSE06. That is also its band gap.", "The transition across r²SCAN's least direct gap, at Γ, is forbidden or nearly so: its Kane energy 2|p|²/m is under 0.01 eV. The first transition at that point whose mean Kane energy is 1 eV or more lies 0.43 eV higher.", "Direct absorption that is under 1 per μm, but can still matter in a thick piece, begins at the least direct gap of 4.50 eV.", "Some polarisation reaches 1 per μm at 4.80 eV, and at 4.89 eV all of them do, a spread of 0.09 eV. By axis, it is first reached at 4.80 eV across c and 4.89 eV along c.", "Up to 12 eV, the mean ε₂, smoothed by 0.1 eV, has peaks of 5.8 at 5.6 eV, 3.9 at 6.3 eV, 6.2 at 8.1 eV and 5.1 at 10.5 eV."]}, "run_times": {"this_property": ["Our DFT code, HSE06 single point with band energies (12 atoms, 3×3×3 k-mesh, bands at 5 k-points): 54 s on 16 vCPUs (Intel Xeon).", "Our DFT code, r²SCAN single point with independent-particle optics (12 atoms, 5×5×5 k-mesh, 105 bands, k·p interpolation between the k-points): 54 s on 4 vCPUs (Intel Xeon).", "Our DFT code, r²SCAN single point with independent-particle optics (12 atoms, 5×5×5 k-mesh, 1 k-point for the optics, 40 empty bands): 20 s on 4 vCPUs (Intel Xeon).", "Together these used 19 vCPU-minutes."]}}